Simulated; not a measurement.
{"formula": "AgSnO(PO4)", "space_group": "C2/c", "property": "point defect", "of": {"defect": "Cr on Sn's site"}, "method": {"name": "r²SCAN supercell at one k-point, searched from several starting structures in PBEsol, corrected for its size, and set against HSE06's band edges", "program": "VASP 6.6.1, with our DFT code for the band edges and the permittivity, and pydefect 0.10.1 for the correction", "known_error": "Twenty-nine levels of Ti to Cu, nearly all in tetrahedral semiconductors, were 0.2 eV from measured ones on average, but both in gaps of over 3.5 eV were 0.8 too high; formation energies were 0.5 eV off for Schottky and Frenkel pairs, nearly all in halides, and a like calculation of neutral oxygen vacancies was 0.8 eV off."}, "notes": ["Charges from +2 to −2 were calculated, in a supercell of 80 atoms whose images lie 10.3 Å apart. There, at one mean-value k-point, away from Γ, VASP relaxed 31 defect structures with PBEsol, and then, with r²SCAN, the best at each charge that the defect held. A relaxation stops, often at its first step in the second functional, once it is predicted to gain under 4 meV more in the first or 8 meV in the second, and that gain is counted. One that runs out of steps may have up to 50 meV left. The size correction (after Kumagai and Oba) uses a static permittivity of 8.1 to 11.5 by axis.", "The remaining notes are on the crystal's structure and ground state.", "r²SCAN puts Cu's and Ag's filled d levels too high, so such a compound's gap is typically 0.8 to 1.5 eV too narrow, and can close."], "caution": "Some of these results are doubtful; see the notes after them.", "values": {"host_band_gap_eV": 3.19, "stable_charges": [0, -1], "further_charges_may_be_stable": true, "transition_levels": [{"charges": "0/-1", "above_valence_band_eV": 1.53, "below_conduction_band_eV": 1.66}], "formation_energy_with_fermi_level_at_valence_band_top_eV": {"0": 0.45, "-1": 1.99}, "formation_energy_with_fermi_level_in_mid_gap_eV": 0.39, "growth_for_these_energies": {"chemical_potentials_from_elements_at_0_K_eV": {"Cr": -4.91, "Sn": -3.84}, "in_equilibrium_with": ["the phases into which the crystal would decompose, in its place", "elemental Ag", "solid SnO₂ from the Materials Project", "solid Ag₃PO₄ (structure by analogy)", "solid AgSn₂(PO₄)₃ (structure by analogy)", "solid AgCrO₂ from the Materials Project"]}, "unpaired_electrons": {"0": 2, "-1": 3}, "capture_of_a_carrier": {"charge_before": 0, "captures": "electron", "zero_phonon_line_eV": 1.66, "relaxation_energy_eV": 0.73, "mean_phonon_energy_meV": 91, "huang_rhys_factor": 8.1, "classical_barrier_to_nonradiative_capture_eV": 0.29, "emission_peak_if_radiative_eV": 0.93, "emission_width_at_300_K_eV": 0.63}}, "structure": {"cell": {"a": 6.944, "b": 8.795, "c": 7.253, "beta": 116.1}, "sites": [["Ag", "4e", 0, 0.3363, 0.25], ["Sn", "4a", 0, 0, 0], ["P", "4e", 0, 0.6818, 0.25], ["O", "4e", 0, 0.0827, 0.25], ["O", "8f", 0.0905, 0.2173, 0.6317], ["O", "8f", 0.1779, 0.4233, 0.9006]], "relaxed_in": "r²SCAN", "starting_structure": "a calculated one from the Alexandria database"}, "ground_state": {"method": "r²SCAN", "program": "our DFT code", "energy_above_hull_meV_per_atom": 30, "magnetic_order": "none"}, "notes_on_the_results": {"notes": ["Aligned by the mean electrostatic potential, HSE06's valence-band top lies 0.94 eV below r²SCAN's, and its conduction-band bottom 0.35 eV above r²SCAN's, whose gap is 1.91 eV with the supercell's settings. These values leave out spin–orbit coupling, which narrows the ground state's gap by 0.06 eV. Unless it is said below, a deep level stays put while those edges move, so its depth changes by that edge's shift.", "It isn't clear whether one of its orbitals shifts with a band edge from r²SCAN to HSE06, which leaves its donor level (between 2.44 and 3.19 eV below the conduction-band bottom) unsettled.", "At a charge of 0, with two unpaired electrons and 85% of the atoms' spin on one Cr, it has 6 O at 1.82 to 2.03 Å, where Sn had 6 O at 1.95 to 2.13 Å. At a charge of −1, with three unpaired electrons and 96% of the atoms' spin on one Cr, it has 6 O at 1.92 to 2.07 Å, where Sn had 6 O at 1.95 to 2.13 Å.", "By these energies the crystal can't form from O₂ at 1000 K and 1 bar (−1.10 eV for O), so, of the growths that its competing phases allow, the one that needs the least of that gas is taken, whether or not it is the best. These energies put the crystal 30 meV per atom above its competing phases of other formulas, so it is taken as level with them, which narrows the chemical potentials' range or fixes them.", "At a charge of 0 the defect can capture an electron from the conduction-band bottom, which frees 1.66 eV. The atoms then move, by 1.8 amu^½ Å in mass-weighted distance, and give 0.73 eV to phonons, so the emission peaks at 0.93 eV. Of that relaxation, 0.34 eV is the correction for the cell's size, mostly for the ions' polarisation beyond it. The motion and its forces are only those within the cell. By the forces that set off that motion, the phonons' mean energy is 91 meV, and so the Huang–Rhys factor is 8.1. That makes the band 0.61 eV wide at half its height in the cold, and 0.63 eV at 300 K. The two states' parabolas cross 0.29 eV up, which is the classical barrier to capture without light. Any error in HSE06's gap passes into these energies. Stiff modes rule the phonons' mean energy, so the Huang–Rhys factor is a lower bound. This isn't the light of a transition within Cr's own d or f shells, which wasn't calculated. In our tests in GaN, this method's emission peaks were 0.15 to 0.9 eV too low.", "At a charge of 0 and −2 at least one starting structure didn't settle, or rearranged the whole cell, and is left out. Where Cr has a partly filled d or f shell, its levels are less sure, since r²SCAN misplaces such a shell.", "These numbers aren't settled, and are only for information. With the Fermi level at the valence-band top, the formation energy came out at 1.96 eV at a charge of +2 and 0.64 eV at +1.", "With the Fermi level at the valence-band top, the formation energy is 8.15 eV at a charge of −2. By these runs that charge is never stable, and in a larger cell the defect may not keep it.", "With the Fermi level less than 1.21 eV below the conduction-band bottom its energy is below zero, so it would form until it had pushed the Fermi level back.", "Only the nearest neighbours are listed, so longer bonds may be left out. HSE06 often makes so wide a gap too narrow, by a few tenths of an eV or, in the widest, by over 2 eV, so levels may lie further from one edge or both than is given, and one just inside the true gap may be missed. The edges' error also passes into the formation energies of charged states, and of those with a shallow or localised carrier."]}, "run_times": {"this_property": ["Our DFT code, r²SCAN single point (16 atoms, 48 k-points): 16 s on 4 vCPUs (Intel Xeon).", "Our DFT code, HSE06 single point with band energies (16 atoms, 48 k-points, bands at 2 k-points): 29 s on 16 vCPUs (AMD EPYC).", "Our DFT code, r²SCAN single point with band energies (16 atoms, 100 k-points, bands at 4 k-points): 20 s on 4 vCPUs (Intel Xeon).", "Our DFT code, r²SCAN DFPT Γ-point phonons, permittivity and Born charges with their ground state (16 atoms, 84 k-points, further k-points of its own for the field's response): 1.9 min on 16 vCPUs (Intel Xeon).", "pydefect, finite-size charge corrections, 30 runs: 2 to 3 s each on 4 vCPUs, summing to 72 s.", "Its runs, timed or not, include those on the perfect crystal, and any on an element, but not those behind its hull of competing phases."]}}